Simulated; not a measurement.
{"formula": "Bi3InS6", "space_group": "Cmc2_1", "property": "lattice thermal conductivity", "of": {"temperature_K": 300}, "method": {"name": "the phonons' Boltzmann equation with three-phonon, four-phonon and isotope scattering, and wave-like tunnelling between branches, on forces from r²SCAN+rVV10", "program": "The DFT code, phono3py 4.13 and FourPhonon 1.3, with our own scripts for the force constants", "known_error": "In our tests near 300 K, some in PBEsol, crystals that were too anharmonic for this method or had imaginary modes came out at 0.3 to 4 times the measured value."}, "notes": ["The crystal is taken as perfectly ordered, and any mixing of its elements on one kind of site, as in a solid solution, would usually lower the conductivity, and greatly if their masses differ widely.", "An element's sites are numbered in the order in which the structure lists them.", "Wavevectors q are in the reciprocal axes of the conventional cell.", "The vibrations are calculated without spin–orbit coupling, which can shift them with such heavy atoms.", "The remaining notes are on the crystal's structure and ground state.", "Without spin–orbit coupling, the gap in r²SCAN+rVV10 of a compound of Pb, Bi or Po can be far wider than the real one, as it is in PbTe and Bi₂Te₃.", "With spin–orbit coupling a gap in r²SCAN+rVV10 is usually too narrow, so it needn't be nearer the real one than the gap without."], "caution": "Some of these results are doubtful; see the notes after them.", "values": {"conductivity_W_per_m_K": null}, "structure": {"cell": {"a": 11.064, "b": 13.673, "c": 6.662}, "sites": [["Bi", "4a", 0, 0.0997, 0], ["Bi", "8b", 0.1879, 0.3968, 0.0693], ["In", "4a", 0, 0.3024, 0.6058], ["S", "4a", 0, 0.2775, 0.2459], ["S", "4a", 0, 0.4632, 0.7747], ["S", "8b", 0.1617, 0.03, 0.2828], ["S", "8b", 0.1707, 0.2299, 0.7981]], "relaxed_in": "r²SCAN+rVV10", "starting_structure": "a calculated one from the Alexandria database"}, "ground_state": {"method": "r²SCAN+rVV10", "program": "dft", "energy_above_hull_meV_per_atom": 61, "magnetic_order": "none"}, "notes_on_the_results": {"notes": ["The conductivity isn't settled, since at 300 K the calculated widths of its phonons are on average 11.6% of their frequencies, and we trust this perturbation theory only up to 8%. The fitted force constants give no imaginary phonon.", "The solution itself came to 0.48 W/(m K), as a mean over directions. That and the figures below may be far off, and count as no values. In our tests, crystals that were too anharmonic mostly came out at 0.4 to 0.9 times their measured conductivities, but CuI at 4 times. The force constants were fitted to the forces in 70 randomly displaced supercells, with Born charges found by perturbation theory with r²SCAN.", "By direction, the solution came to 0.48 W/(m K) along a, 0.41 along b and 0.54 along c.", "The heat capacity is 1.55 MJ/(m³ K). In displacements as large as classical thermal motion's, the cubic forces are 20% of the harmonic ones. The strongest bonds set that figure, which says little of a loosely held atom. Over all the modes, most of which carry little heat, the phonons' widths are on average 11.6% of their frequencies. Four-phonon collisions make 29% of the scattering of those that carry the heat.", "Half of the heat is carried by phonons below 41 cm⁻¹, and nine tenths below 168, in a spectrum that reaches 346. Half is carried by free paths of over 1.0 nm, in modes that hold 3.1% of the heat capacity. Half is carried by phonons that are faster than 1.2 km/s, and half by those that live longer than 1.0 ps. These medians follow whichever modes still carry the heat, so more scattering can raise them.", "By frequency, in steps of 25 cm⁻¹ from zero, the shares of the heat are 32, 23, 12, 10, 8, 3, 2, 3, 1 and 1%, with 4% above 250. By branch, counted from the lowest at each wavevector, the first 6 carry 14, 19, 7, 6, 2 and 2%, and the other 54 together 50%.", "These are the 8 modes with the largest shares of the heat on this mesh of 270 wavevectors, each with its number of equivalent wavevectors, its frequency, speed and lifetime, and their joint share: branch 3 at q = (0, 0, 1/9), ×2, 23 cm⁻¹, 4.1 km/s, 4.0 ps, 3.8%; branch 2 at q = (1/5, 1/3, 0), ×4, 20 cm⁻¹, 1.9 km/s, 6.7 ps, 3.2%; branch 4 at q = (0, 1/3, 0), ×2, 29 cm⁻¹, 3.1 km/s, 3.2 ps, 2.8%; branch 2 at q = (1/5, 0, 0), ×2, 11 cm⁻¹, 1.8 km/s, 11 ps, 2.2%; branch 1 at q = (0, 0, 1/9), ×2, 10 cm⁻¹, 1.7 km/s, 13 ps, 2.2%; branch 1 at q = (1/5, 0, 1/9), ×4, 14 cm⁻¹, 1.6 km/s, 6.9 ps, 1.9%; branch 2 at q = (1/5, 0, 1/9), ×4, 16 cm⁻¹, 1.8 km/s, 5.2 ps, 1.9%; branch 2 at q = (0, 0, 1/9), ×2, 10 cm⁻¹, 1.7 km/s, 10 ps, 1.7%. The modes nearest Γ also stand for the longer waves that the mesh misses, so their shares, and those of the lowest frequencies, depend on the mesh. The four-phonon rates are sampled at random, so the lifetime and share of a mode that is scattered mostly that way can be far off.", "It would be 19% higher without four-phonon scattering, the same with one isotope of each element, and the same by relaxation times, which treat every collision as resisting the flow. Tunnelling between modes gives 67% of it, or 0.32 W/(m K), which is left out of the shares of the heat above. Our own correction for the longest sound waves, which phono3py's mesh samples poorly, gives 4% of the conductivity. In grains of 100 nm, whose walls scatter every phonon, it is 0.47 W/(m K), or 98% as much. That includes 0.32 W/(m K) of tunnelling, which was calculated again with the walls' scattering added to the modes' widths. Of the heat in those grains, tunnelling aside, half is carried below 45 cm⁻¹ and nine tenths below 173, and the lowest three branches carry 38%. With tunnelling, the conductivity within such a grain is 0.47 W/(m K) along a, 0.40 along b and 0.53 along c. Tunnelling isn't calculated again for the mean values without four-phonon scattering and with one isotope of each element, but is held at 0.32 W/(m K).", "By the fitted force constants, the lowest optical mode at Γ is 25 cm⁻¹, with 96% of its kinetic energy on Bi (96% on Bi2); and the lowest mode of the waves that double the cell, at q = (1, 0, 1/2), is 16 cm⁻¹, with 91% of its kinetic energy on Bi (90% on Bi2). Under 40 cm⁻¹ the fit can be off by tens of cm⁻¹, and can hide a weak instability. A mode can be low because its atoms are heavy, so these shares needn't show which atom is held most loosely.", "At 300 K its phonons are strongly damped. Heat then also shifts their frequencies, which is left out, and can change the value by a third or more.", "A separate calculation of its harmonic spectrum, by frozen waves, found no imaginary mode at its own wavevectors."]}, "run_times": {"this_property": ["Drawing of randomly displaced supercells: 2 s on 4 vCPUs (AMD EPYC).", "r²SCAN+rVV10 single point, 74 runs: from 10 s (80 atoms, 4 k-points) to 49 s (100 atoms, 9 k-points) on 16 vCPUs, summing to 27 min.", "r²SCAN DFPT permittivity and Born charges with their ground state (20 atoms, 32 k-points, further k-points of its own for the field's response): 59 s on 16 vCPUs (AMD EPYC).", "phono3py and FourPhonon, phonon Boltzmann transport with three-phonon scattering and randomly sampled four-phonon processes, after a fit of force constants to given forces (20 atoms, 270 three-phonon q-points): 4.8 min on 16 vCPUs (AMD EPYC).", "Together these used 8.7 vCPU-hours."]}}